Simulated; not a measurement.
{"formula": "Na2MnI2Br2", "space_group": "Cmmm", "property": "Bader charges", "method": {"name": "r²SCAN+U+rVV10 (U = 1.7 eV on Mn), with Bader's analysis of the density", "program": "our DFT code", "known_error": "In our tests on over 100 crystals, our DFT code's and VASP's mean charges of an element differed by 0.01 e in the median, and by about 0.3 e at most, in perchlorates, where our DFT code's match a calculation with all the electrons."}, "notes": ["A Bader charge is not an oxidation state: in a salt it's usually smaller, and in an alloy it also counts how the atoms share the space.", "Our own script averages the atoms' charges, and gives any maximum of the density on a bond between two like atoms of a non-metal or metalloid to those atoms.", "The values leave out spin–orbit coupling.", "The remaining notes are on the crystal's structure and ground state.", "In our tests on five chlorides and bromides, the gap in r²SCAN with a U was up to 1.5 eV too narrow.", "r²SCAN+U+rVV10 can choose the wrong magnetic order, or give one to a crystal that really has none."], "structure": {"cell": {"a": 8.259, "b": 12.515, "c": 4.134}, "sites": [["Na", "4e", 0.25, 0.25, 0], ["Mn", "2c", 0.5, 0, 0.5], ["I", "4g", 0.2504, 0, 0], ["Br", "4j", 0, 0.2801, 0.5]], "relaxed_in": "r²SCAN+U+rVV10 (U = 1.7 eV on Mn)", "starting_structure": "a calculated one, made by putting other elements into a structure from the Materials Project or the Crystallography Open Database and relaxing it with the learned potential PET-OMat"}, "values": {"mean_charges_e": {"Na": 0.87, "Mn": 1.27, "I": -0.68, "Br": -0.82}, "mean_basin_volumes_Å3": {"Na": 9.6, "Mn": 13.3, "I": 49.1, "Br": 40.6}}, "ground_state": {"method": "r²SCAN+U+rVV10", "program": "our DFT code", "energy_above_hull_meV_per_atom": 14, "magnetic_order": "antiferromagnetic"}, "run_times": {"this_property": ["Our DFT code, r²SCAN+U+rVV10 single point with Bader charges (14 atoms, 160 k-points, spin-polarised): 85 s on 16 vCPUs (Intel Xeon)."]}}